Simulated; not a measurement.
{"formula": "Ba2LaTaO6", "space_group": "C2/m", "property": "surface energy and band edges", "of": {"face": "(1 1 -1)", "terminations": ["O, with LaTaO2 at 0.31 Å beneath it as cut", "O, with 2 Ba at 0.19 Å beneath it as cut"]}, "method": {"name": "r²SCAN on a slab, with HSE06 for the band edges that are marked so", "program": "dft", "known_error": "In our tests on ten faces, ionisation energies were on average 0.4 eV off in HSE06 and 0.8 in r²SCAN, and up to 1.1 and 1.7 too low (MgO), and seven faces' affinities 0.3 and 0.4 eV off on average, and up to 0.9 and 1.2; the surface energy is untested."}, "notes": ["The band edges are the crystal's own, and leave out the face's states in the gap, which either side may hold.", "The cut breaks 16.1 Ba–O (2.70 to 3.28 Å), 2.7 La–O (2.39 Å) and 2.7 Ta–O (2.00 Å) bonds per nm², besides 2.7 Ba–O (3.38 Å) contacts, for the two new faces together.", "The slab's two sides differ, so its energy and stress are their means, and any pair of numbers is in the order of the terminations.", "The slab is bare and stoichiometric. A learned potential (PET-OMat) chose its cut and starting positions, from which r²SCAN relaxed it, with its middle held. A reconstruction may have been missed.", "The values leave out spin–orbit coupling.", "The remaining notes are on the crystal's structure and ground state.", "In a wide-gap oxide of Ti, V, Nb, Ta, Mo or W, the gap in r²SCAN is typically 0 to 15% below the measured edge of absorption, by our tests."], "values": {"mean_surface_energy_J_per_m2": 0.92, "ionisation_energy_eV": [5.27, 4.05], "electron_affinity_eV": [1.14, -0.08], "ionisation_energy_hse06_eV": [5.9, 4.72], "electron_affinity_hse06_eV": [0.79, -0.4], "filled_surface_states_above_valence_top_eV": 0.49, "mean_tensile_surface_stress_averaged_over_directions_N_per_m": 1.2, "outer_atoms_move_out_from_slab_middle_A": [{"O": 0.05}, {"O": -0.09}]}, "structure": {"cell": {"a": 10.533, "b": 6.094, "c": 6.169, "beta": 125.14}, "sites": [["Ba", "4i", 0.2479, 0, 0.7412], ["La", "2a", 0, 0, 0], ["Ta", "2d", 0, 0.5, 0.5], ["O", "4i", 0.2738, 0, 0.2023], ["O", "8j", 0.0394, 0.269, 0.3145]], "relaxed_in": "r²SCAN", "starting_structure": "a calculated one from the Materials Project", "slab": {"atoms": 50, "thickness_A": 21.7, "surface_cell": {"a": 6.08, "b": 6.14, "gamma": 90.4}}}, "ground_state": {"method": "r²SCAN", "program": "dft", "energy_above_hull_meV_per_atom": 0, "magnetic_order": "none"}, "notes_on_the_results": {"notes": ["The slab's lowest empty level lies 0.6 eV below the crystal's conduction band. It isn't counted as a state of the face, since it is bound by under 0.7 eV, if at all, and so probably spreads into the vacuum."]}, "run_times": {"this_property": ["The learned potential PET-OMat, first guess at the structure, which DFT may not use (10 atoms): 8 s on 4 vCPUs (Intel Xeon).", "The learned potential PET-OMat, screening and relaxations of candidate slabs, 3 runs (at most 128 atoms): from 74 s (1 face) to 7.2 min (12 faces) on 16 vCPUs, summing to 10 min.", "r²SCAN relaxation in a fixed cell, 6 runs (cell with vacuum): from 35 s (40 atoms, 6 k-points, 8 steps) to 65 s (80 atoms, 6 k-points, 9 steps) on 16 vCPUs (AMD EPYC), summing to 4.8 min.", "r²SCAN single point, 11 runs: from 15 s (10 atoms, 1,053 k-points) to 95 s (40 atoms, 81 k-points, cell with vacuum) on 16 vCPUs (AMD EPYC), summing to 6.3 min.", "r²SCAN single point, 6 runs: from 11 s (10 atoms, 80 k-points) to 36 s (40 atoms, 4 k-points, cell with vacuum) on 4 vCPUs (AMD EPYC), summing to 1.9 min.", "r²SCAN single point with band energies, 3 runs (cell with vacuum): from 58 s (60 atoms, 12 k-points, bands at 20 k-points) to 86 s (80 atoms, 8 k-points, bands at 17 k-points) on 16 vCPUs (AMD EPYC), summing to 3.6 min.", "r²SCAN single point with band energies, 2 runs (10 atoms, bands at 1 k-point): 6 s (3×3×3 k-mesh) and 7 s (48 k-points) on 4 vCPUs (AMD EPYC).", "HSE06 single point with band energies (10 atoms, 3×3×3 k-mesh, bands at 8 k-points): 17 s on 16 vCPUs (AMD EPYC).", "HSE06 single point, 3 runs (4 k-points, cell with vacuum): from 5.2 min (30 atoms) to 1.8 h (60 atoms) on 16 vCPUs (AMD EPYC), summing to 2.1 h.", "Together these used 41 vCPU-hours.", "These runs were for 4 cuts of its faces together."]}}